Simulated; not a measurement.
{"formula": "Cs3Rb3AlF8", "space_group": "R-3m", "property": "magnetic ground state among collinear orders", "method": {"name": "r²SCAN", "program": "dft", "known_error": "On oxides and halides that come out as metals without a U in our tests, it told rightly whether a magnet has a net moment or is an antiferromagnet in 25 of 44, and gave moments to 32 of 38 that have no magnetic order. Its competing phases and elements may have used any of our builds. Put on one zero, their energies agreed within 0.13 meV per atom in nine of ten, but about one magnetic run in fifty ended in another state."}, "notes": ["The polarisation is averaged over about 0.1 eV.", "Without a U, r²SCAN can turn an insulating oxide or halide with moments into a metal.", "r²SCAN can give a metal moments that are too large, or that the real one lacks, and can choose the wrong order."], "caution": "Some of these results are doubtful; see the notes after them.", "values": {"magnetic_order": "ferromagnetic", "kind_of_order_is_decided_in_this_method": false, "net_moment_μB_per_formula_unit": 0.87, "magnetisation_T": 0.028, "spin_polarisation_at_fermi_level_percent": 46, "list_of_orders": [{"order": "parallel spins", "energy_meV_per_magnetic_atom": 0}, {"order": "no moments", "energy_meV_per_magnetic_atom": 12.1}]}, "structure": {"cell": {"a": 7.927, "c": 20.193}, "sites": [["Cs", "9d", 0.5, 0, 0.5], ["Rb", "9e", 0.5, 0, 0], ["Al", "3a", 0, 0, 0], ["F", "6c", 0, 0, 0.2572], ["F", "18h", 0.1093, 0.8907, 0.052]], "relaxed_in": "r²SCAN", "starting_structure": "a calculated one from the Alexandria database"}, "ground_state": {"method": "r²SCAN", "program": "dft", "energy_above_hull_meV_per_atom": 49}, "notes_on_the_results": {"notes": ["By their coarse meshes of k-points, the list's energies can be several meV off.", "The magnetic order is undecided, since no order with opposed spins was tried. The values are for parallel spins. The moment lies between the atoms.", "This is the lowest state found from two collinear starts. The list's distances and energies, per Cs or Rb atom, are from rougher runs with fewer k-points, on the structure relaxed from parallel spins. With the full k-points, and relaxed only where that promised a gain, the best other state lies 11.8 meV per Cs or Rb atom higher. Most of the moment lies outside the spheres of the atoms that count as magnetic, so these energies aren't couplings between those atoms' spins.", "The ground state's Fermi level lies about 1.1 eV above a gap of about 4.7 eV, with 1 electron between them for every 15 atoms. The majority spin has a gap of 0.92 eV, with the Fermi level within 0.05 eV of its lower edge."]}}